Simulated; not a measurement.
{"formula": "ZnAs2F8", "space_group": "C2/c", "property": "one free layer's structure and bands, and the energy to peel it off the crystal", "method": {"name": "r²SCAN+rVV10, with HSE06 for the gap that is marked so", "program": "dft", "known_error": "In our tests its exfoliation energies lay within the wide scatter of measurements for three crystals and 35% under the one measurement for a fourth, the gaps of 11 monolayers were on average a fifth narrower than tunnelling spectra give on a substrate (which itself narrows them), and the ionisation energies of three dichalcogenides were within 0.15 eV of the usual values on a substrate, so that with the narrow gaps their affinities came out 0.4 to 0.6 eV too large, while wide-gap BN's ionisation energy was 1.5 eV too small. Those tests were all without HSE06."}, "notes": ["The layer's values leave out spin–orbit coupling.", "The shortest contact between the crystal's layers is F–F.", "The layer was relaxed with about 14 Å of vacuum between its images, keeping its symmetry, and wasn't tested for distortions or unstable vibrations. Its cell is converged to about 0.3% by its stress, with any steps made between relaxations in fixed cells.", "The space group and the ground state are the bulk crystal's, as are the sizes of the errors in the later notes, though their warnings about the method hold for the layer too.", "The remaining notes are on the crystal's structure and ground state.", "The gap of a halide in r²SCAN+rVV10 is typically 25 to 35% too narrow, by our tests."], "caution": "Some of these results are doubtful; see the notes after them.", "structure": {"free_layer": {"layer_group_in_its_standard_setting": "p2/b11", "cell": {"a": 5.656, "b": 10.253, "gamma": 90.0}, "columns": ["element", "x", "y", "height_Å"], "atoms": [["Zn", 0.3259, 0.25, 0.0], ["Zn", 0.6741, 0.75, 0.0], ["As", 0.1634, 0.9367, -1.359], ["As", 0.8366, 0.4367, -1.359], ["As", 0.1634, 0.5633, 1.359], ["As", 0.8366, 0.0633, 1.359], ["F", 0.4029, 0.823, -1.399], ["F", 0.5971, 0.3231, -1.399], ["F", 0.0796, 0.302, -1.349], ["F", 0.9204, 0.802, -1.349], ["F", 0.3749, 0.0836, -0.913], ["F", 0.6251, 0.5836, -0.913], ["F", 0.1506, 0.582, -0.381], ["F", 0.8494, 0.082, -0.381], ["F", 0.1506, 0.918, 0.381], ["F", 0.8494, 0.418, 0.381], ["F", 0.3749, 0.4164, 0.913], ["F", 0.6251, 0.9164, 0.913], ["F", 0.0796, 0.198, 1.349], ["F", 0.9204, 0.698, 1.349], ["F", 0.4029, 0.6769, 1.399], ["F", 0.5971, 0.1769, 1.399]], "relaxed_in": "r²SCAN+rVV10"}, "bulk_crystal": {"cell": {"a": 11.529, "b": 5.706, "c": 10.209, "beta": 113.14}, "sites": [["Zn", "4e", 0, 0.1731, 0.25], ["As", "8f", 0.1281, 0.3313, 0.6191], ["F", "8f", 0.0356, 0.357, 0.9304], ["F", "8f", 0.088, 0.1204, 0.4623], ["F", "8f", 0.1249, 0.1011, 0.7378], ["F", "8f", 0.1314, 0.3976, 0.2584]], "relaxed_in": "r²SCAN+rVV10", "starting_structure": "a calculated one from the Alexandria database"}}, "values": {"exfoliation_energy_meV_per_Å2": 15.9, "exfoliation_energy_meV_per_atom": 42, "layer_band_gap_eV": 5.57, "layer_gap_is_direct": true, "layer_valence_top_at": "Γ", "layer_conduction_bottom_at": "Γ", "layer_band_gap_hse06_eV": 6.67, "layer_ionisation_energy_eV": 7.58, "layer_electron_affinity_eV": 2.01, "layer_magnetic_order": "none", "layer_thickness_between_outermost_nuclei_Å": 2.8, "layer_strain_when_freed_percent": {"least": -0.9, "greatest": 0.4}, "layer_spacing_in_the_crystal_Å": 5.3, "shortest_contact_between_layers_Å": 2.79}, "ground_state": {"method": "r²SCAN+rVV10", "program": "dft", "energy_above_hull_meV_per_atom": 97, "magnetic_order": "none"}, "notes_on_the_results": {"notes": ["Where the edges lie is less sure than the gap, since other valleys may come close.", "In HSE06, by the DFT code, at the same positions and without spin–orbit coupling, the layer's gap is 6.67 eV, direct or nearly so. The crystal's gap in HSE06 is 6.43 eV."]}, "run_times": {"this_property": ["r²SCAN+rVV10 single point, 8 runs (22 atoms, 60 k-points): 5 to 9 s each on 16 vCPUs, summing to 61 s.", "r²SCAN+rVV10 single point, 2 runs (22 atoms, 12 k-points, cell with vacuum): 14 to 17 s each on 4 vCPUs (AMD EPYC).", "r²SCAN+rVV10 relaxation in a fixed cell, 4 runs (22 atoms, 12 k-points, cell with vacuum): from 14 s (6 steps) to 19 s (8 steps) on 16 vCPUs (AMD EPYC), summing to 63 s.", "r²SCAN+rVV10 single point with band energies, 2 runs (22 atoms, 12 k-points, cell with vacuum): 9 s (bands at 11 k-points) and 17 s (bands at 45 k-points) on 16 vCPUs (AMD EPYC).", "HSE06 single point with band energies (22 atoms, 6 k-points, bands at 5 k-points, cell with vacuum): 27 s on 32 vCPUs (Intel Xeon).", "HSE06 single point with band energies (22 atoms, 25 k-points, bands at 6 k-points): 21 s on 16 vCPUs (AMD EPYC).", "Together these used 62 vCPU-minutes."]}}